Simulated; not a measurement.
{"formula": "Na3MgRu2O6", "space_group": "P-1", "property": "refractive index and optical absorption", "method": {"name": "r²SCAN by independent particles, moved to HSE06's gap, without excitons, local fields, phonons or spin–orbit coupling", "program": "dft", "known_error": "We have no test on magnets, and in our tests on 54 other crystals with direct gaps over 1.2 eV, it missed the refractive index measured below the gap by 3% on average."}, "notes": ["The onsets share the error of HSE06's gap. We have no test on such magnets, and in our tests on 44 magnetic insulators of 3d metals HSE06 missed the measured gap by 0.7 eV on average.", "The remaining notes are on the crystal's structure and ground state.", "r²SCAN can choose the wrong magnetic order, or give one to a crystal that really has none."], "caution": "Some of these results are doubtful; see the notes after them.", "values": {"refractive_index_at_long_wavelengths": 2.72, "electronic_permittivity": 7.4, "refractive_index_at_589_nm": 2.12, "refractive_index_at_589_nm_by_polarisation": {"at 31° from b": 1.99, "at 26° from c": 2.0, "at 61° from b": 2.43}, "birefringence_at_long_wavelengths": 1.362, "birefringence_at_589_nm": 0.447, "abbe_number": null, "onset_of_direct_absorption_at_1_per_μm_eV": 1.43, "onset_above_band_gap_eV": 0.04, "onset_of_direct_absorption_at_10_per_μm_eV": 1.6, "direct_absorption_at_589_nm_per_μm": 24, "efficiency_of_an_ideal_solar_cell_0.5_μm_thick_by_direct_absorption_percent": 31.7}, "structure": {"cell": {"a": 5.105, "b": 5.108, "c": 5.618, "alpha": 82.86, "beta": 72, "gamma": 63.98}, "sites": [["Na", "1a", 0, 0, 0], ["Na", "2i", 0.3443, 0.3272, 0.0013], ["Mg", "1f", 0.5, 0, 0.5], ["Ru", "2i", 0.1519, 0.6516, 0.5005], ["O", "2i", 0.0948, 0.3312, 0.7249], ["O", "2i", 0.232, 0.9903, 0.3023], ["O", "2i", 0.4248, 0.666, 0.698]], "relaxed_in": "r²SCAN", "starting_structure": "a guess, made by putting other elements into another crystal's structure, and relaxing or resizing it with learned potentials"}, "ground_state": {"method": "r²SCAN", "program": "dft", "energy_above_hull_meV_per_atom": 12, "magnetic_order": "antiferromagnetic"}, "notes_on_the_results": {"notes": ["Every transition is moved up by 1.12 eV, which makes the least direct gap 1.43 eV, as in HSE06. The band gap in HSE06 is 1.39 eV, and without phonons nothing is absorbed between the two.", "The transition across r²SCAN's least direct gap is forbidden or nearly so: its Kane energy 2|p|²/m is under 0.01 eV. No transition at that point up to 3.0 eV higher has a mean Kane energy of 1 eV.", "The polarisations' onsets lie close together: their spread, from where one reaches 1 per μm to where all do, is 0.05 eV.", "Up to 8 eV, the mean ε₂, smoothed by 0.1 eV, has peaks of 13 at 1.8 eV, 9.1 at 3.5 eV, 2.4 at 4.6 eV and 7.9 at 7.1 eV.", "Light of 589 nm lies above the direct gap, so the index there is the real part of a complex one, which we haven't tested and which can change fast with the wavelength. The mean index doesn't rise from 656 nm to 486, where it is 2.17 and 1.86, so it has no Abbe number.", "Sunlight (AM1.5G) offers 33.2 mA/cm² above the band gap of 1.39 eV, of which a film 500 nm thick on a mirror, with no reflection at its front, absorbs 31.5. With only the radiative loss of a perfect absorber with that gap, a film's efficiency would be 31.7%. That is as uncertain as the absorption near the edge.", "The shift exceeds the gap that it corrects, so the strength of the absorption near the edge is uncertain. Where that absorption is strong, the index is uncertain too, even at long wavelengths. In a magnet one shift for all transitions is crude, and those within an ion's own shell, which colour many such crystals, are missing.", "HSE06 can hold up moments and open a false gap in a compound of a 4d or 5d metal that is really a metal, as many ruthenates and molybdates are.", "The remaining notes are on the crystal's structure and ground state.", "In r²SCAN, a gap as narrow as this crystal's is often half the real one, or less."]}, "run_times": {"this_property": ["HSE06 single point with band energies (24 atoms, 36 k-points, bands at 9 k-points, spin-polarised): 44 s on 16 vCPUs (AMD EPYC).", "r²SCAN single point with independent-particle optics (24 atoms, 168 k-points, 185 bands, k·p interpolation between the k-points, spin-polarised): 3.6 min on 16 vCPUs (Intel Xeon).", "r²SCAN single point with independent-particle optics (24 atoms, 168 k-points, 1 k-point for the optics, 48 empty bands, spin-polarised): 79 s on 16 vCPUs (AMD EPYC).", "Together these used 90 vCPU-minutes."]}}